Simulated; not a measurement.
{"formula": "HgSc2Se4", "space_group": "Fd-3m", "property": "electric field gradients and quadrupole couplings", "method": {"name": "r²SCAN+rVV10", "program": "dft", "known_error": "In our tests on 74 crystals, 83 quadrupole couplings of various elements lay typically 10% from the measured ones, and within 25% four times in five, though small ones can be far off."}, "notes": ["The gradients are for atoms at rest. Vzz is the tensor's principal value of largest size. A coupling is the size of eQVzz/h, for the isotope's tabulated quadrupole moment Q (Stone, IAEA, INDC(NDS)-0833, 2021).", "Spin–orbit coupling is left out, which can move the gradients at and beside Hg. In our tests it moved some heavy elements' by next to nothing, and Bi's in Bi₂Se₃ by over half."], "caution": "The crystal's structure or ground state is in some doubt; see the notes after the results.", "structure": {"origin_choice": 2, "cell": {"a": 11.249}, "sites": [["Hg", "8a", 0.125, 0.125, 0.125], ["Sc", "16d", 0.5, 0.5, 0.5], ["Se", "32e", 0.2603, 0.2603, 0.2603]], "relaxed_in": "r²SCAN+rVV10", "starting_structure": "a calculated one from the Open Quantum Materials Database"}, "values": {"sites": {"Hg": {"Vzz_1e21_V_per_m2": 0.0}, "Sc": {"Vzz_1e21_V_per_m2": -0.084, "asymmetry": 0.0, "Vzz_axis": "along ⟨111⟩", "isotope": "45Sc", "quadrupole_coupling_size_MHz": 0.449, "highest_NQR_line_MHz": 0.096}, "Se": {"Vzz_1e21_V_per_m2": 16.0, "asymmetry": 0.0}}}, "ground_state": {"method": "r²SCAN+rVV10", "program": "dft", "energy_above_hull_meV_per_atom": 11, "magnetic_order": "none"}, "notes_on_the_results": {"notes": ["Among the atoms of Sc, Vzz lies along 4 different directions.", "The remaining notes are on the crystal's structure and ground state.", "In r²SCAN+rVV10, a gap as narrow as this crystal's is often half the real one, or less."]}, "run_times": {"this_property": ["r²SCAN+rVV10 single point with electric field gradients (14 atoms, 8×8×8 k-mesh): 13 s on 16 vCPUs (Intel Xeon).", "r²SCAN+rVV10 single point with electric field gradients (14 atoms, 7×7×7 k-mesh): 33 s on 4 vCPUs (Intel Xeon).", "Together these used 5.7 vCPU-minutes."]}}